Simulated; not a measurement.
{"formula": "NiPt3Si4", "space_group": "P2_1/m", "property": "lattice thermal conductivity", "of": {"temperature_K": 300}, "method": {"name": "the phonons' Boltzmann equation with three-phonon, four-phonon and isotope scattering but none by electrons, and wave-like tunnelling between branches, on forces from r²SCAN", "program": "The DFT code, phono3py 4.13 and FourPhonon 1.3, with our own scripts for the force constants", "known_error": "In our test on six metals, against the lattice's part in published calculations that have the electrons' scattering, three came within 15% and three were about 2 to 4 times too high, and four carbides and nitrides that we checked for their high values were 4 to 9 times too high."}, "notes": ["The conductivity is the ordered model's. Scattering by disorder is left out, so the disordered alloy's may be several times lower, above all where it mixes unlike masses.", "The conductivity is a mean over directions, for the perfect lattice as it is at 0 K, whether or not that survives to this temperature.", "The force constants were fitted to the forces in 86 randomly displaced supercells, without the long-range forces of Born charges, which need a gap.", "In r²SCAN the crystal has no gap, or one of under 0.1 eV. Heat that electrons carry, which is most of a good metal's, is left out, and so is their scattering of phonons. In our test, InAs, InSb and black phosphorus, whose calculated gaps are under 0.1 eV, came within 13% of their measured conductivities. Cu, TiC and θ-TaN came within 15% of the lattice's part in published calculations that have that scattering, but W was 4 times as high. Al was about 2 to 3.5 times as high as published even without it. TiN, HfN, TaC and NbC, which were checked for their high values, were 4 to 9 times as high as published lattice parts.", "The strongest bonds set the cubic forces' share, which says little of a loosely held atom.", "The carriers' medians are weighted by the heat that each mode carries, and that of the free path needn't be the product of the other two. These medians follow whichever modes still carry the heat, so more scattering can raise them.", "Branches are counted from the lowest at each wavevector.", "The phonons' mesh has 585 wavevectors, and a listed mode's share of the heat is that of all its equivalent wavevectors together. The modes nearest Γ also stand for the longer waves that the mesh misses, so their shares, and those of the lowest frequencies, depend on the mesh.", "Tunnelling between branches is in the conductivity, and is left out of the shares of the heat and of the medians. Tunnelling isn't calculated again for any figure in grains, with one isotope or without four-phonon scattering.", "The grains' walls are taken to scatter every phonon.", "The heat capacity and the diffusivity too are the vibrations' alone.", "The supercells' electrons are smeared by 0.2 eV, which weakens any anomaly that comes from the Fermi surface.", "Wavevectors q are in the reciprocal axes of the conventional cell.", "The values leave out spin–orbit coupling."], "structure": {"cell": {"a": 5.475, "b": 3.542, "c": 11.809, "beta": 90.08}, "sites": [["Ni", "2e", 0.002, 0.25, 0.3491], ["Pt", "2e", 0.5013, 0.25, 0.9006], ["Pt", "2e", 0.503, 0.25, 0.4035], ["Pt", "2e", 0.9995, 0.25, 0.841], ["Si", "2e", 0.306, 0.25, 0.7001], ["Si", "2e", 0.3152, 0.25, 0.217], ["Si", "2e", 0.82, 0.25, 0.0419], ["Si", "2e", 0.8422, 0.25, 0.5395]], "relaxed_in": "r²SCAN", "starting_structure": "an ordered model of a disordered alloy, made by putting other elements into a structure from the Materials Project or the Crystallography Open Database and relaxing it with the learned potential PET-OMat"}, "values": {"conductivity_W_per_m_K": 4.3, "conductivity_by_axis_W_per_m_K": {"a": 4.2, "b": 5.1, "c": 3.7}, "isotopically_pure_conductivity_W_per_m_K": 4.4, "conductivity_in_100_nm_grains_W_per_m_K": 3.0, "lattice_thermal_diffusivity_mm2_per_s": 1.7, "isochoric_heat_capacity_MJ_per_m3_K": 2.6, "heat_carriers": {"median_free_path_nm": 31, "median_speed_km_per_s": 2.2, "median_lifetime_ps": 12, "percent_of_heat_capacity_that_carries_half_the_heat": 0.87}, "frequency_below_which_heat_is_carried_cm-1": {"50%": 53, "90%": 134}, "percent_of_heat_by_frequency_cm-1": {"0 to 20": 5, "20 to 40": 29, "40 to 60": 22, "60 to 80": 18, "80 to 100": 8, "100 to 120": 6, "120 to 140": 4, "140 to 160": 4, "160 to 180": 2, "over 180": 3}, "percent_of_heat_by_branch": {"1": 21, "2": 20, "3": 19, "4": 4, "5": 4, "6": 5, "7 to 48": 28}, "modes_that_carry_the_most_heat": [{"branch": 3, "at": "q = (0, 0, 1/5)", "equivalent_wavevectors": 2, "frequency_cm-1": 29, "speed_km_per_s": 5.0, "lifetime_ps": 67, "percent_of_heat": 3.8}, {"branch": 1, "at": "q = (0, 1/13, 1/5)", "equivalent_wavevectors": 4, "frequency_cm-1": 24, "speed_km_per_s": 2.5, "lifetime_ps": 100, "percent_of_heat": 3.1}, {"branch": 3, "at": "q = (0, 1/13, 1/5)", "equivalent_wavevectors": 4, "frequency_cm-1": 45, "speed_km_per_s": 4.4, "lifetime_ps": 27, "percent_of_heat": 2.7}, {"branch": 3, "at": "q = (0, 1/13, 0)", "equivalent_wavevectors": 2, "frequency_cm-1": 34, "speed_km_per_s": 4.4, "lifetime_ps": 40, "percent_of_heat": 2.5}, {"branch": 2, "at": "q = (0, 0, 1/5)", "equivalent_wavevectors": 2, "frequency_cm-1": 18, "speed_km_per_s": 3.0, "lifetime_ps": 100, "percent_of_heat": 2.2}, {"branch": 3, "at": "q = (1/9, 0, 0)", "equivalent_wavevectors": 2, "frequency_cm-1": 35, "speed_km_per_s": 4.9, "lifetime_ps": 29, "percent_of_heat": 2.0}, {"branch": 2, "at": "q = (1/9, 0, 0)", "equivalent_wavevectors": 2, "frequency_cm-1": 21, "speed_km_per_s": 3.0, "lifetime_ps": 70, "percent_of_heat": 1.9}, {"branch": 2, "at": "q = (0, 1/13, 0)", "equivalent_wavevectors": 2, "frequency_cm-1": 21, "speed_km_per_s": 3.0, "lifetime_ps": 59, "percent_of_heat": 1.7}], "heat_capacity_weighted_anharmonic_linewidth_percent_of_frequency": 1.9, "cubic_forces_at_classical_thermal_displacements_percent_of_harmonic": 18, "four_phonon_percent_of_heat_carrying_phonons_scattering": 8, "tunnelling_percent_of_conductivity": 4}, "ground_state": {"method": "r²SCAN", "program": "dft", "energy_above_hull_meV_per_atom": 5, "magnetic_order": "none"}, "notes_on_the_results": {"notes": ["The conductivity would be 9% higher without four-phonon scattering, and 3% lower in the relaxation-time approximation.", "Our own correction for the longest sound waves, which phono3py's mesh samples poorly, gives 13% of the conductivity.", "A separate calculation of its harmonic spectrum, by frozen waves, found no imaginary mode at its own wavevectors."]}, "run_times": {"this_property": ["Drawing of randomly displaced supercells: 2 s on 4 vCPUs (AMD EPYC).", "r²SCAN single point, 90 runs: from 17 s (64 atoms, 18 k-points) to 93 s (80 atoms, 30 k-points) on 16 vCPUs, summing to 63 min.", "phono3py and FourPhonon, phonon Boltzmann transport with three-phonon scattering and randomly sampled four-phonon processes, after a fit of force constants to given forces (16 atoms, 585 three-phonon q-points): 7.1 min on 16 vCPUs (Intel Xeon).", "Together these used 19 vCPU-hours."]}}